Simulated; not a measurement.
{"formula": "TlRuO4Cl", "space_group": "C2/m", "property": "effective masses", "method": {"name": "r²SCAN+rVV10 without spin–orbit coupling or phonons, as the bare bands' conductivity masses, averaged over each edge's carriers at 300 K", "program": "The DFT code and BoltzTraP2 26.3.1"}, "notes": ["The layers lie in the ab plane.", "A carrier's mass is the harmonic mean over directions.", "The distance to the next band is the least at one k-point, among the states within 0.1 eV of the edge.", "Coordinates of k are in the reciprocal axes of the conventional cell."], "caution": "Some of these results are doubtful; see the notes after them.", "values": {"electron_mass_mₑ": 4.3, "electron_masses_by_direction_mₑ": {"at 27° from [101]": 3.4, "at 2° from [10−1]": 4.2, "along b": 6.2}, "electron_mass_within_layers_mₑ": 4.8, "electron_density_of_states_mass_mₑ": 4.1, "effective_density_of_conduction_states_at_300_K_per_cm3": 2.1e+20, "conduction_bottom_at": "zone-boundary point k = (0, 0, 0.5)", "distance_to_the_next_conduction_band_eV": 0.1, "hole_mass_mₑ": 2.9, "hole_masses_by_direction_mₑ": {"at 22° from the normal to the ab plane": 2.5, "along b": 2.7, "at 5° from [10−1]": 3.9}, "hole_mass_within_layers_mₑ": 3.1, "hole_density_of_states_mass_mₑ": 4.3, "effective_density_of_valence_states_at_300_K_per_cm3": 2.2e+20, "valence_top_at": "near k = (0.49, 0, −0.21)", "distance_to_the_next_valence_band_eV": 0.39}, "structure": {"cell": {"a": 11.171, "b": 7.229, "c": 6.692, "beta": 102.27}, "sites": [["Tl", "4i", 0.1847, 0, 0.0425], ["Ru", "4i", 0.3633, 0, 0.7088], ["Cl", "4i", 0.0234, 0, 0.2666], ["O", "4i", 0.2985, 0, 0.4567], ["O", "4i", 0.4833, 0, 0.2112], ["O", "8j", 0.2056, 0.3282, 0.1616]], "relaxed_in": "r²SCAN+rVV10", "starting_structure": "a calculated one from the Alexandria database"}, "ground_state": {"method": "r²SCAN+rVV10", "program": "dft", "energy_above_hull_meV_per_atom": 141, "magnetic_order": "none"}, "notes_on_the_results": {"notes": ["HSE06 puts the conduction bottom at Γ, so the electrons' masses may differ from these.", "The gap of these bands, 0.74 eV, is well under HSE06's with spin–orbit coupling, 1.43, but HSE06 can overstate the gaps of such compounds, so either may be the nearer.", "The remaining notes are on the crystal's structure and ground state.", "At its size, the gap in r²SCAN+rVV10 is typically 20 to 40% too narrow, by our tests, and can be under half the real one."], "on_the_method": {"known_error": "We have no test on bands as narrow as its electrons', whose masses depend strongly on the functional, and whose real carriers often hop as small polarons."}}, "run_times": {"this_property": ["r²SCAN+rVV10 single point with band energies, 5 runs (14 atoms, 84 k-points): from 8 s (bands at 60 k-points) to 76 s (bands at 320 k-points) on 16 vCPUs (Intel Xeon), summing to 2.4 min.", "r²SCAN+rVV10 single point with band energies (14 atoms, 84 k-points, bands at 1 k-point): 12 s on 4 vCPUs (Intel Xeon).", "BoltzTraP2, band interpolation and Boltzmann transport (14 atoms, 5 bands, 491 irreducible k-points): 5 s on 4 vCPUs (Intel Xeon).", "Together these used 40 vCPU-minutes."]}}